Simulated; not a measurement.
{"formula": "Ca3MgIn2", "space_group": "P4/mmm", "property": "orbital make-up of the electronic states", "method": {"name": "r²SCAN, with Löwdin's projections of the states", "program": "our DFT code", "known_error": "In our tests on 61 crystals, our DFT code and VASP agreed within 0.05 eV on a centre and 1 point on a share nine times in ten, but another choice of orbitals often changes a share by 10 to 60% of itself, and typically moves a centre by 0.1 eV, or by 0.3 for an early metal's d and 0.7 for a metal's p."}, "notes": ["Our DFT code projects the states on free atoms' orbitals, made orthogonal by Löwdin's method, and our own script averages over energy, so counts and shares are approximate.", "A shell's centre is the mean energy of the middle 80% of its filled states, over all its element's atoms, and its marks are the means around their 10% and 90% points. Its count includes its share of the bonds, so a formally empty shell has one too.", "Energies are from the Fermi level, and states are counted down to −17 eV. A shell may have gaps between its marks, so its centre is a mean and needn't be a level. Weight in a distant band can pull a mark far out, and the centre too.", "Densities of states are of both spins, and are converged to about 5%, except beside narrow peaks and in dips. Those at the Fermi level are averaged over about 0.1 eV, so beside a steep edge they take in its tail.", "The rest of the states lies in shells that aren't named, such as most elements' outer s, or in no orbital, as between the atoms. Most metals' empty p shells aren't projected on, so their neighbours' counts and shares take in part of that weight.", "The empty d shell of Ca is projected on for the shares, and not for the counts.", "The d shell of Ca is wide enough to take in part of the neighbours' states, so its weight at the Fermi level can be too high.", "These states are calculated without spin–orbit coupling, which would split In 5p."], "caution": "The crystal's structure or ground state is in some doubt; see the notes after the results.", "structure": {"cell": {"a": 3.861, "c": 11.743}, "sites": [["Ca", "1a", 0, 0, 0], ["Ca", "2g", 0, 0, 0.323], ["Mg", "1d", 0.5, 0.5, 0.5], ["In", "2h", 0.5, 0.5, 0.1654]], "relaxed_in": "r²SCAN", "starting_structure": "a calculated one from the Alexandria database"}, "values": {"filled_shells": {"In 5s": {"electrons_per_atom": 1.6, "centre_eV": -5.25, "lower_mark_eV": -6.6, "upper_mark_eV": -2.3}, "In 5p": {"electrons_per_atom": 2.9, "centre_eV": -1.49, "lower_mark_eV": -4.0, "upper_mark_eV": -0.4}}, "states_at_the_fermi_level_per_eV_per_atom": 0.54, "mean_states_per_eV_per_atom_in_ranges_from_the_fermi_level": {"−1.5 to 0 eV": 0.6, "−0.3 to 0 eV": 0.57, "0 to 0.3 eV": 0.49, "0 to 1.5 eV": 0.51}, "shares_at_the_fermi_level_percent": {"Ca 3d": 42, "In 5p": 37, "In 5s": 2, "the rest": 19}, "states_at_the_fermi_level_per_eV_per_atom_of_its_element": {"Ca 3d": 0.46, "In 5s": 0.032, "In 5p": 0.6}}, "ground_state": {"method": "r²SCAN", "program": "our DFT code", "energy_above_hull_meV_per_atom": 25, "magnetic_order": "none"}, "notes_on_the_results": {"notes": ["Within 1.5 eV of the Fermi level the density of states, per eV and atom and averaged over about 0.1 eV, is highest (0.69) at −1.10 eV. Within 1.5 eV of the Fermi level it is lowest (0.43) at +0.40 eV.", "The remaining notes are on the crystal's structure and ground state.", "Another structure of this formula, one from Alexandria in space group Cmmm, lies 11 meV per atom below the crystal."]}, "run_times": {"this_property": ["Our DFT code, r²SCAN single point with density of states, 2 runs (6 atoms, 243 k-points, 1,734-point k-mesh for the density of states): 26 to 27 s each on 4 vCPUs (AMD EPYC).", "Of these, the runs added for the analysis of the shells (methods run: r²SCAN) used 1.8 vCPU-minutes.", "Of these, the runs added for the analysis of the Fermi level (methods run: r²SCAN) used 1.7 vCPU-minutes.", "A calculation may also rest on runs that weren't added for it."]}}